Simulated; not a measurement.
{"material": "ZrO2 with Gd on 12.5% of the cation sites, Si on 6.25% of the cation sites and compensating vacancies on 3.12% of the O sites, stress-free", "series": ["Fluorite oxides with 4 Gd on cation sites, 2 Si on cation sites and 2 anion vacancies, in a cell of 32 formula units, stress-free: the host changes", "ZrO2 with 4 X on cation sites, 2 Si on cation sites and 2 anion vacancies, in a cell of 32 formula units, stress-free: the element X changes", "ZrO2 with 2n Gd on cation sites, n Si on cation sites and n anion vacancies, in a cell of 32 formula units, stress-free: the number n changes", "ZrO2 with 4 Gd on cation sites, 2 X on cation sites and 2 anion vacancies, in a cell of 32 formula units, stress-free: the element X changes"], "method": "Plane-wave PAW DFT in our DFT code, with static nuclei, in a neutral periodic cell of 32 formula units, Zr26Gd4Si2O62. Structures were searched with the learned potential PET-MAD, which also proposed the steps, and relaxed on r²SCAN+rVV10's forces at the k-point (¼, ¼, ¼). Values in r²SCAN, PBEsol and LDA are each relaxed again in that functional, on its own lattice, and HSE06's are single points on the r²SCAN+rVV10 structures. Energies, gaps and charges are taken on four k-points that include Γ, after a search for lower electronic states, which also tries spin in the main method, and in the others if the gap is narrow. A gap is between the last filled and the first empty level there, a defect's included. The smooth cutoff is centred at 570 eV, or 510 eV in HSE06. The cell's edges are free and its angles held, but for the monoclinic phase's own. The polar phase's long axis is a, its polar and spacer layers alternate along b, and its polar axis is c. Space groups are those of the pure oxides. Each phase was tested for a plateau by relaxing its atoms further, towards 0.001 eV/Å, and then its cell if they moved, and any fall of over 0.5 meV per formula unit was kept. The cations are in one fixed quasi-random arrangement. The 4f shell of Gd is held in the core. Coordinations are Hoppe's effective ones, with their weighted bond lengths. PET-MAD tried each compensating vacancy or guest anion on each site in turn, separately in each stress-free phase. With several such vacancies that reaches only a few of their arrangements, so a phase's lowest one may lie several to tens of meV per formula unit under the one that is given. The search for the tetragonal phase leans against forms in which Hf and Zr lose their eighth bond, and of two searches for a sevenfold phase, one that keeps it whole is preferred to one that half collapses. Two cells' levels are lined up by the mean electrostatic potential at their O atoms. There is no vibrational, surface or interface energy.", "known_errors": ["The checks against measurements give mean differences, for r²SCAN+rVV10 unless another method is named. Our marks were set beforehand. A value's is in brackets, and changes between compositions or stresses have to be within 50% of their size, with 80% going the right way.", "The polar phase's lattice constants, against measured ones of HfO2 with Ce, Y or Zr and of ZrO2: 0.6% off on 16 values (mark 1%). This met our marks.", "The HSE06 gap, against a film of Hf0.5Zr0.5O2: 6% too high on 1 value (mark 10%). This met our marks.", "The tetragonal phase's energy over the monoclinic's at 0 K, against the heats of that change in hot HfO2 and ZrO2: 28% too high on 2 values (mark 30%); the change is 98% off. This missed our marks.", "Whether the dopants with which one lab found a high remanent polarisation (Y, La, Sr, Ba, Nd, Sm and Er) favour polar over monoclinic HfO2, at 6.25%, more than those with a low one (Al, Ga, In, Mg, Co and Ni): 42 of 42 pairs go the right way. This met our marks. The order within either group wasn't tested.", "Which way HfO2's phases move with more Y, Sr, Ba, Mg or Ce, against experiment: 5 of 6 go the right way. This met our marks. The wrong one is Mg's.", "Other dopants weren't checked, nor the effects of vacancies or strain.", "VASP's r²SCAN+rVV10 differs by 6% on 23 energies (of 36 meV per formula unit on average).", "In undoped crystals, on 33 energies (of 47 meV per formula unit on average), the differences from the RPA are 6% for r²SCAN+rVV10, 33% for r²SCAN, 13% for PBEsol, 35% for LDA and 50% for HSE06.", "A doped cell's stress-free phases are searched twice, the second time harder. So a lower form may remain.", "Another quasi-random arrangement of the dopants changed 84 energies between phases by 24% on average, and 28 meV per formula unit at most."], "doubts": ["Some of these results are doubtful; see the notes after them."], "energy_over_the_polar_phase_meV_per_formula_unit": {"monoclinic (P2₁/c)": {"r²SCAN+rVV10": 10.0, "r²SCAN": -6.8, "PBEsol": -6.2, "LDA": 10.5, "HSE06": -20.4, "methods_agree_on_the_sign": "no"}, "antipolar orthorhombic (Pbca)": {"r²SCAN+rVV10": -0.5, "r²SCAN": 1.2, "PBEsol": 2.0, "LDA": 3.1, "HSE06": 3.4, "methods_agree_on_the_sign": "too close to tell"}, "tetragonal (P4₂/nmc)": {"r²SCAN+rVV10": -67.7, "r²SCAN": -61.4, "PBEsol": -60.9, "LDA": -75.3, "HSE06": -58.4, "methods_agree_on_the_sign": "yes"}}, "lowest_of_these": {"r²SCAN+rVV10": "tetragonal", "r²SCAN": "tetragonal", "PBEsol": "tetragonal", "LDA": "tetragonal", "HSE06": "tetragonal"}, "r²SCAN+rVV10_over_the_polar_phase_in_two_other_quasi_random_arrangements_searched_once_meV_per_formula_unit": ["no polar phase was found", "no polar phase was found"], "changes": {"from": "ZrO2, stress-free", "the monoclinic (P2₁/c) phase's energy over the polar phase's, in meV per formula unit": {"r²SCAN+rVV10": 44.2, "r²SCAN": 43.6, "PBEsol": 46.5, "LDA": 50.0, "HSE06": 42.3, "methods_agree_on_the_sign": "yes"}, "the antipolar orthorhombic (Pbca) phase's energy over the polar phase's, in meV per formula unit": {"r²SCAN+rVV10": 13.3, "r²SCAN": 11.2, "PBEsol": 13.2, "LDA": 16.3, "HSE06": 10.8, "methods_agree_on_the_sign": "yes"}, "the tetragonal (P4₂/nmc) phase's energy over the polar phase's, in meV per formula unit": {"r²SCAN+rVV10": -94.5, "r²SCAN": -91.8, "PBEsol": -86.9, "LDA": -85.4, "HSE06": -90.1, "methods_agree_on_the_sign": "yes"}, "the polar phase's gap, in eV": {"r²SCAN+rVV10": -0.14, "r²SCAN": -0.14, "PBEsol": -0.09, "LDA": -0.1, "HSE06": -0.15, "methods_agree_on_the_sign": "yes"}, "the polar phase's last filled and first empty levels, in eV": {"HSE06": [0.04, -0.11]}}, "phases": {"polar orthorhombic (Pca2₁)": {"search": "PET-MAD relaxed 387 starts, of which 26 kept this phase, and r²SCAN+rVV10 refined 6.", "r²SCAN+rVV10": {"a_b_c_A": [5.26, 5.106, 5.128], "volume_per_cation_site_A3": 34.43, "by_element": {"Gd": {"coordination": 6.9, "bond_A": 2.323, "bader_charge_e": 2.22}, "Zr": {"coordination": 6.3, "bond_A": 2.133, "bader_charge_e": 2.68}, "Si": {"coordination": 4.3, "bond_A": 1.707, "bader_charge_e": 3.29}, "O": {"coordination": 3.0, "bond_A": 2.086, "bader_charge_e": -1.37}}, "mean_anion_shifts_from_fluorite_A": {"tetragonal_along_a": 0.3, "polar_along_c": 0.227, "antipolar_along_c": 0.215}, "rms_shift_from_the_pure_phase_A": 0.27}, "r²SCAN": {"a_b_c_A": [5.279, 5.117, 5.142]}, "PBEsol": {"a_b_c_A": [5.246, 5.095, 5.117]}, "LDA": {"a_b_c_A": [5.19, 5.058, 5.077]}, "gap_eV": {"r²SCAN+rVV10": 4.26, "r²SCAN": 4.26, "PBEsol": 3.78, "LDA": 3.8, "HSE06": 5.37}, "lowest_sites_found": [{"what": "anion vacancy", "bonded_sites": ["Si", "Zr", "Zr"], "nearest_dopant_A": 2.2, "nearest_vacancy_A": 3.0}, {"what": "anion vacancy", "bonded_sites": ["Si", "Si", "Zr"], "nearest_dopant_A": 2.0, "nearest_vacancy_A": 3.0}]}, "monoclinic (P2₁/c)": {"search": "PET-MAD relaxed 259 starts, of which 169 kept this phase, and r²SCAN+rVV10 refined 18.", "r²SCAN+rVV10": {"a_b_c_A": [5.34, 5.216, 5.195], "angles_deg": [90.0, 90.0, 99.0], "volume_per_cation_site_A3": 35.72, "by_element": {"Gd": {"coordination": 6.2, "bond_A": 2.296, "bader_charge_e": 2.21}, "Zr": {"coordination": 6.4, "bond_A": 2.131, "bader_charge_e": 2.67}, "Si": {"coordination": 4.0, "bond_A": 1.665, "bader_charge_e": 3.3}, "O": {"coordination": 3.0, "bond_A": 2.081, "bader_charge_e": -1.37}}}, "r²SCAN": {"a_b_c_A": [5.361, 5.235, 5.209], "angles_deg": [90.0, 90.0, 99.3]}, "PBEsol": {"a_b_c_A": [5.331, 5.211, 5.19], "angles_deg": [90.0, 90.0, 99.6]}, "LDA": {"a_b_c_A": [5.281, 5.166, 5.146], "angles_deg": [90.0, 90.0, 99.3]}, "gap_eV": {"r²SCAN+rVV10": 4.15, "r²SCAN": 4.17, "PBEsol": 3.68, "LDA": 3.67, "HSE06": 5.27}, "last_filled_and_first_empty_levels'_shifts_from_the_polar_phase_eV": {"HSE06": [-0.02, -0.12]}, "lowest_sites_found": [{"what": "anion vacancy", "bonded_sites": ["Si", "Zr", "Zr"], "nearest_dopant_A": 2.1, "nearest_vacancy_A": 8.6}, {"what": "anion vacancy", "bonded_sites": ["Gd", "Zr", "Zr"], "nearest_dopant_A": 2.2, "nearest_vacancy_A": 8.6}]}, "antipolar orthorhombic (Pbca)": {"search": "PET-MAD relaxed 283 starts, of which 197 kept this phase, and r²SCAN+rVV10 refined 5.", "r²SCAN+rVV10": {"a_b_c_A": [5.264, 5.079, 5.132], "volume_per_cation_site_A3": 34.3, "by_element": {"Gd": {"coordination": 7.0, "bond_A": 2.343, "bader_charge_e": 2.22}, "Zr": {"coordination": 6.4, "bond_A": 2.135, "bader_charge_e": 2.68}, "Si": {"coordination": 4.4, "bond_A": 1.693, "bader_charge_e": 3.3}, "O": {"coordination": 3.0, "bond_A": 2.091, "bader_charge_e": -1.37}}}, "r²SCAN": {"a_b_c_A": [5.277, 5.096, 5.147]}, "PBEsol": {"a_b_c_A": [5.251, 5.07, 5.121]}, "LDA": {"a_b_c_A": [5.204, 5.03, 5.079]}, "gap_eV": {"r²SCAN+rVV10": 4.14, "r²SCAN": 4.16, "PBEsol": 3.63, "LDA": 3.61, "HSE06": 5.26}, "last_filled_and_first_empty_levels'_shifts_from_the_polar_phase_eV": {"HSE06": [-0.06, -0.18]}, "lowest_sites_found": [{"what": "anion vacancy", "bonded_sites": ["Zr", "Zr", "Zr"], "nearest_dopant_A": 3.7, "nearest_vacancy_A": 2.9}, {"what": "anion vacancy", "bonded_sites": ["Gd", "Zr", "Zr", "Zr"], "nearest_dopant_A": 2.2, "nearest_vacancy_A": 2.9}]}, "tetragonal (P4₂/nmc)": {"search": "PET-MAD relaxed 195 starts, of which 194 kept this phase, and r²SCAN+rVV10 refined 18.", "r²SCAN+rVV10": {"a_b_c_A": [5.158, 5.155, 5.102], "volume_per_cation_site_A3": 33.92, "by_element": {"Gd": {"coordination": 7.4, "bond_A": 2.334, "bader_charge_e": 2.22}, "Zr": {"coordination": 6.5, "bond_A": 2.146, "bader_charge_e": 2.69}, "Si": {"coordination": 4.0, "bond_A": 1.658, "bader_charge_e": 3.31}, "O": {"coordination": 3.1, "bond_A": 2.098, "bader_charge_e": -1.38}}, "rms_shift_from_the_pure_phase_A": 0.33, "share_of_Hf_and_Zr_with_eight_bonds_of_those_that_vacancies_allow": 0.62}, "r²SCAN": {"a_b_c_A": [5.171, 5.17, 5.115]}, "PBEsol": {"a_b_c_A": [5.145, 5.14, 5.09]}, "LDA": {"a_b_c_A": [5.103, 5.094, 5.049]}, "gap_eV": {"r²SCAN+rVV10": 4.19, "r²SCAN": 4.18, "PBEsol": 3.7, "LDA": 3.74, "HSE06": 5.34}, "last_filled_and_first_empty_levels'_shifts_from_the_polar_phase_eV": {"HSE06": [0.03, -0.01]}, "lowest_sites_found": [{"what": "anion vacancy", "bonded_sites": ["Gd", "Zr", "Zr", "Zr"], "nearest_dopant_A": 2.1, "nearest_vacancy_A": 6.1}, {"what": "anion vacancy", "bonded_sites": ["Zr", "Zr", "Zr", "Zr"], "nearest_dopant_A": 4.0, "nearest_vacancy_A": 6.1}]}, "non-polar orthorhombic (Pbcn)": {"search": "PET-MAD relaxed 387 starts, of which 0 kept this phase, and r²SCAN+rVV10 refined 2.", "not_found": "In r²SCAN+rVV10 it relaxed to a structure nearer to the tetragonal phase. It ended 0.34 Å rms from the pure tetragonal phase, with 3 atoms over 0.7 Å from its sites, and 17% of the way to the antipolar phase. That end lies at -0.7 meV per formula unit from the polar phase."}}, "r²SCAN+rVV10_structure_of_the_polar_phase": {"cell_A": [[10.52, 0.0, 0.0], [0.0, 10.212, 0.0], [0.0, 0.0, 10.256]], "fractional_positions": {"Gd": "0.0111 0.0038 0.0020; 0.5018 0.4913 0.5004; 0.4914 0.7450 0.7523; 0.7406 0.4997 0.2472", "Zr": "0.0132 0.0054 0.4998; 0.0053 0.2472 0.2490; 0.9928 0.2407 0.7396; 0.0016 0.5072 0.9942; 0.9948 0.5148 0.5108; 0.9820 0.7453 0.2570; 0.9813 0.7489 0.7525; 0.2355 0.0011 0.2576; 0.2358 0.0033 0.7553; 0.2609 0.2433 0.9974; 0.2753 0.2206 0.5060; 0.2349 0.5120 0.7446; 0.2660 0.7371 0.9976; 0.2624 0.7394 0.5023; 0.5213 0.0087 0.0046; 0.5157 0.0023 0.4924; 0.4874 0.2415 0.7557; 0.5130 0.5032 0.0008; 0.4838 0.7367 0.2479; 0.7389 0.0132 0.2445; 0.7325 0.0118 0.7417; 0.7800 0.2424 0.9960; 0.7701 0.2443 0.4967; 0.7385 0.5037 0.7528; 0.7595 0.7407 0.9981; 0.7523 0.7446 0.5003", "Si": "0.2279 0.5526 0.2438; 0.4925 0.2485 0.2592", "O": "0.1505 0.1448 0.1323; 0.1211 0.1472 0.3834; 0.1401 0.1335 0.6263; 0.1237 0.1538 0.8727; 0.1763 0.4017 0.2208; 0.0927 0.3934 0.6431; 0.1720 0.4048 0.9283; 0.1380 0.6420 0.1367; 0.1122 0.6117 0.3699; 0.1249 0.6432 0.6241; 0.1127 0.6387 0.8744; 0.0694 0.9079 0.1939; 0.1708 0.8964 0.4252; 0.0627 0.9113 0.6781; 0.1813 0.8944 0.9171; 0.4036 0.1612 0.1536; 0.3546 0.0733 0.3984; 0.3881 0.1111 0.6344; 0.3651 0.0997 0.8923; 0.4076 0.3181 0.3786; 0.3367 0.3543 0.6480; 0.4208 0.3429 0.9226; 0.3667 0.5850 0.1327; 0.3376 0.6012 0.3591; 0.3665 0.6086 0.6254; 0.3628 0.5987 0.8807; 0.3170 0.8424 0.1779; 0.4326 0.8268 0.4299; 0.3123 0.8517 0.6659; 0.4289 0.8390 0.9486; 0.6589 0.1252 0.1017; 0.5936 0.1504 0.3428; 0.6379 0.1484 0.6087; 0.6152 0.1409 0.8653; 0.5572 0.3716 0.1784; 0.6790 0.3926 0.4246; 0.5822 0.3970 0.6943; 0.6806 0.4027 0.9420; 0.6193 0.6390 0.1226; 0.6101 0.6490 0.3742; 0.6421 0.6315 0.6260; 0.6222 0.6289 0.8811; 0.5658 0.9079 0.1792; 0.6818 0.9191 0.4209; 0.5729 0.9203 0.6629; 0.6708 0.9024 0.9142; 0.8912 0.1277 0.1346; 0.8700 0.1166 0.3726; 0.8882 0.1104 0.6231; 0.8642 0.1171 0.8669; 0.8943 0.3727 0.1292; 0.9413 0.3593 0.3993; 0.8418 0.3593 0.6445; 0.9260 0.3594 0.8843; 0.8919 0.6257 0.1219; 0.8614 0.6182 0.3846; 0.8814 0.6143 0.6335; 0.8639 0.6036 0.8801; 0.8197 0.8524 0.1679; 0.9243 0.8466 0.4273; 0.8147 0.8467 0.6717; 0.9163 0.8352 0.9169"}}, "notes_on_the_results": {"doubts": ["The cell that is listed as the polar phase is strongly distorted, and lies 25% of the way to the tetragonal phase. The other energies count from it.", "The cell that is listed as tetragonal is so only on average. It has distorted with the cell's own period, and only 62% of the Hf and Zr that could have eight bonds keep them. An undistorted tetragonal phase would lie higher."]}, "run_times": ["one phase's search with PET-MAD, and its r²SCAN+rVV10 relaxations in our DFT code, 20 runs (94 atoms): 800 to 8,345 s each on 8 vCPUs (AMD EPYC, Intel Xeon).", "tighter r²SCAN+rVV10 relaxations of the phases in our DFT code, 9 runs (94 atoms): 46 to 220 s each on 8 vCPUs (AMD EPYC, Intel Xeon).", "r²SCAN+rVV10 single points in our DFT code, with a search for lower electronic states and Bader charges (94 atoms): 1,156 s on 8 vCPUs (AMD EPYC).", "the phases, bands and saddle relaxed again in r²SCAN, in our DFT code, with steps from PET-MAD (94 atoms): 368 s on 8 vCPUs (AMD EPYC).", "tighter r²SCAN relaxations of the phases in our DFT code (94 atoms): 220 s on 8 vCPUs (AMD EPYC).", "r²SCAN single points in our DFT code, with a search for lower electronic states (94 atoms): 562 s on 8 vCPUs (AMD EPYC).", "the phases, bands and saddle relaxed again in PBEsol, in our DFT code, with steps from PET-MAD (94 atoms): 833 s on 8 vCPUs (Intel Xeon).", "tighter PBEsol relaxations of the phases in our DFT code (94 atoms): 202 s on 8 vCPUs (Intel Xeon).", "PBEsol single points in our DFT code, with a search for lower electronic states (94 atoms): 237 s on 8 vCPUs (AMD EPYC).", "the phases, bands and saddle relaxed again in LDA, in our DFT code, with steps from PET-MAD (94 atoms): 2,153 s on 8 vCPUs (Intel Xeon).", "tighter LDA relaxations of the phases in our DFT code (94 atoms): 136 s on 8 vCPUs (AMD EPYC).", "LDA single points in our DFT code, with a search for lower electronic states (94 atoms): 753 s on 8 vCPUs (Intel Xeon).", "HSE06 single points in our DFT code, with a search for lower electronic states (94 atoms): 1,506 s on 16 vCPUs (AMD EPYC)."]}